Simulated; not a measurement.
{"formula": "Cd0.875Sn0.125S", "space_group": "P6_3mc", "property": "random alloy", "of": {"alloy": "Cd1-xSnxS", "x": 0.125}, "method": {"name": "r²SCAN+rVV10 on a special quasirandom cell of 96 atoms, at 0 K and without the entropy of mixing; the gap is HSE06's without spin–orbit coupling, self-consistent on one k-point, plus what a dense mesh adds in the end members, and with degenerate band edges averaged", "program": "The DFT code, and icet 4.0 for the arrangement", "known_error": "In our tests on 14 alloys of tetrahedral semiconductors, the gap (with spin–orbit coupling, where that was calculated) was on average 0.2 eV narrower than the measured one (mostly at low temperature)."}, "notes": ["The distances are means over each shared site's 4 nearest atoms in the structure that is given, and leave out any bond that the cell has formed since.", "The formation energy is relative to hcp Cd, grey Sn and orthorhombic S₈.", "Coordinates of k are in the reciprocal axes of the conventional cell."], "caution": "Some of these results are doubtful; see the notes after them.", "values": {"band_gap_eV": 1.49, "band_gap_with_spin_orbit_eV": 1.49, "gap_type": null, "bowing_at_this_x_eV": null, "end_members_gaps_in_this_structure_eV": {"CdS": 2.23}, "mixing_energy_meV_per_atom": 18.4, "interaction_parameter_eV_per_shared_site": 0.336, "formation_energy_eV_per_atom": -0.702, "density_g_per_cm3": 4.77, "volume_Å3_per_atom": 25.28, "volume_above_vegards_law_percent": -1.7, "mean_lengths_of_the_given_structures_bonds_Å": {"Cd–S": 2.54, "Sn–S": 2.78}}, "structure": {"cell": {"a": 4.143, "c": 6.806}, "sites": [[{"Cd": 0.875, "Sn": 0.125}, "2b", "1/3", "2/3", 0], ["S", "2b", "1/3", "2/3", 0.3745]], "relaxed_in": "r²SCAN+rVV10", "starting_structure": "one between the relaxed CdS and SnS, both begun in the structure of CdS, which is a measured one from the Crystallography Open Database"}, "ground_state": {"method": "r²SCAN+rVV10", "program": "dft", "energy_above_hull_meV_per_atom": 51}, "notes_on_the_results": {"notes": ["The cell didn't keep the structure that is given, since its atoms moved up to 1.8 Å from their sites, so its values are those of a distorted form.", "The valence top has only 4% of its weight near k = (0.12, 0.12, 0). So the gap is neither direct nor indirect, and may be that of an impurity level within CdS's gap.", "The bowing has no value, since the end members' structures differ too much. Taken as they stand, the gaps would give 11.46 eV.", "That figure is of the gap from near k = (0.12, 0.12, 0) to Γ, which is 2.62 eV in CdS and 3.63 in SnS.", "In the form that it relaxes to, SnS has a gap of 1.27 eV.", "SnS keeps this space group, but differs much from CdS in its atoms' places or its cell's shape, and the mixing energy and Vegard's law are taken from that form.", "By a learned potential, SnS would distort in this structure and gain 102 meV per atom. Its energy and volume leave that out, while the alloy's cell was free to distort, so the mixing energy may be too low, and the departure from Vegard's law may be the distortion's.", "Among measured and predicted phases the hull is of CdS (P6_3mc) and SnS (Pnma), and lies 33 meV per atom below those end members.", "The structure is the supercell's average, in CdS's symmetry, and the atoms lie up to 1.80 Å from its sites. A learned potential took the relaxation's first steps, and DFT finished it."]}, "run_times": {"this_property": ["r²SCAN+rVV10 single point, 2 runs (4 atoms): 6 s (144 k-points, spin-polarised) and 7 s (486 k-points) on 4 vCPUs (AMD EPYC).", "r²SCAN+rVV10 relaxation (4 atoms, 144 k-points, 5 steps): 4 s on 4 vCPUs (AMD EPYC 9R45).", "r²SCAN+rVV10 single point with band energies, 2 runs (4 atoms, 144 k-points): 6 s (bands at 3 k-points) and 7 s (bands at 64 k-points) on 4 vCPUs (AMD EPYC).", "The learned potential PET-MAD, first guess at the structure, which DFT may not use (4 atoms): 13 s on 4 vCPUs (AMD EPYC).", "r²SCAN+rVV10 single point, 5 runs (4 atoms): from 6 s (448 k-points) to 8 s (100 k-points, spin-polarised) on 4 vCPUs (AMD EPYC), summing to 34 s.", "r²SCAN+rVV10 relaxation, 4 runs (4 atoms): from 6 s (4×4×4 k-mesh, 2 steps) to 14 s (448 k-points, 6 steps) on 4 vCPUs (AMD EPYC), summing to 42 s.", "r²SCAN+rVV10 relaxation (96 atoms, 2×2×2 k-mesh, 10 steps): 4.0 min on 16 vCPUs (AMD EPYC).", "r²SCAN+rVV10 single point with band energies, 4 runs (4 atoms): from 5 s (100 k-points, bands at 18 k-points) to 8 s (100 k-points, bands at 70 k-points) on 4 vCPUs (AMD EPYC), summing to 23 s.", "r²SCAN+rVV10 single point with band energies (96 atoms, 1 k-point, bands at 4 k-points): 47 s on 16 vCPUs (AMD EPYC).", "The learned potential PET-MAD, relaxations of the shaken end members, with the choice of their supercell (96 atoms): 3.2 min on 4 vCPUs (AMD EPYC).", "HSE06 single point with band energies, 4 runs (4 atoms, bands at 3 k-points): from 13 s (24 k-points) to 19 s (144 k-points) on 16 vCPUs (AMD EPYC), summing to 67 s.", "icet and the learned potential PET-MAD, search for a special quasirandom structure, and its relaxation to start DFT from (96 atoms): 3.0 min on 4 vCPUs (AMD EPYC).", "r²SCAN+rVV10+SOC single point with band energies, 2 runs (4 atoms, 24 k-points, bands at 3 k-points): 8 s each on 4 vCPUs (AMD EPYC).", "r²SCAN+rVV10+SOC single point with band energies (96 atoms, 1 k-point, bands at 2 k-points): 2.2 min on 16 vCPUs (AMD EPYC).", "HSE06 single point with unfolded bands (96 atoms, 1 k-point, bands at 2 k-points): 21 min on 32 vCPUs (AMD EPYC).", "Together these used 14 vCPU-hours.", "Its runs, timed or not, include those on its pure end members."]}}